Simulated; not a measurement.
{"formula": "RbLiHg2Cl6", "space_group": "R-3", "property": "Bader charges", "method": {"name": "r²SCAN+rVV10, with Bader's analysis of the density", "program": "our DFT code", "known_error": "In our tests on over 100 crystals, our DFT code's and VASP's mean charges of an element differed by 0.01 e in the median, and by about 0.3 e at most, in perchlorates, where our DFT code's match a calculation with all the electrons."}, "notes": ["A Bader charge is not an oxidation state: in a salt it's usually smaller, and in an alloy it also counts how the atoms share the space.", "Our own script averages the atoms' charges, and gives any maximum of the density on a bond between two like atoms of a non-metal or metalloid to those atoms.", "The values leave out spin–orbit coupling.", "The remaining notes are on the crystal's structure and ground state.", "The gap of a halide in r²SCAN+rVV10 is typically 25 to 35% too narrow, by our tests."], "values": {"mean_charges_e": {"Rb": 0.89, "Li": 0.91, "Hg": 0.95, "Cl": -0.62}, "mean_basin_volumes_Å3": {"Rb": 28.1, "Li": 3.7, "Hg": 19.5, "Cl": 30.6}}, "structure": {"cell": {"a": 6.6, "c": 23.373}, "sites": [["Rb", "3a", 0, 0, 0], ["Li", "3b", 0, 0, 0.5], ["Hg", "6c", 0, 0, 0.1728], ["Cl", "18f", 0.0078, 0.3251, 0.5629]], "relaxed_in": "r²SCAN+rVV10", "starting_structure": "a calculated one from the Alexandria database"}, "ground_state": {"method": "r²SCAN+rVV10", "program": "our DFT code", "energy_above_hull_meV_per_atom": 47, "magnetic_order": "none"}, "notes_on_the_results": {"notes": ["The basins leave out 13% of the cell, where the density is under 0.001 electrons per bohr³.", "The remaining notes are on the crystal's structure and ground state.", "The crystal's relaxation began in space group P-1 with 10 atoms in the primitive cell, and ended within 0.03 Å of the higher symmetry of space group R-3."]}, "run_times": {"this_property": ["Our DFT code, r²SCAN+rVV10 single point with Bader charges (10 atoms, 144 k-points): 14 s on 16 vCPUs (Intel Xeon)."]}}